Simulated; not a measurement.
{"formula": "Cr4GaC2S", "space_group": "P-6m2", "property": "Bader charges", "method": {"name": "r²SCAN, with Bader's analysis of the density", "program": "our DFT code", "known_error": "In our tests on over 100 crystals, our DFT code's and VASP's mean charges of an element differed by 0.01 e in the median, and by about 0.3 e at most, in perchlorates, where our DFT code's match a calculation with all the electrons."}, "notes": ["Sites are numbered by element in the order of the structure's list, and are given only where an element's atoms differ by 0.05 e or more.", "A Bader charge is not an oxidation state: in a salt it's usually smaller, and in an alloy it also counts how the atoms share the space.", "Our own script averages the atoms' charges, and gives any maximum of the density on a bond between two like atoms of a non-metal or metalloid to those atoms.", "Electrons between the atoms, as in an electride, count as an atom's unless the density has a maximum there.", "The remaining notes are on the crystal's structure and ground state.", "r²SCAN can give a metal moments that are too large, or that the real one lacks, and can choose the wrong order."], "values": {"mean_charges_e": {"Cr": 1.17, "Ga": -0.45, "C": -1.59, "S": -1.06}, "charges_of_unlike_sites_e": {"Cr1": 1.3, "Cr2": 1.05}, "mean_basin_volumes_Å3": {"Cr": 9.2, "Ga": 18.9, "C": 10.7, "S": 16.7}}, "structure": {"cell": {"a": 3.074, "c": 11.497}, "sites": [["Cr", "2g", 0, 0, 0.3564], ["Cr", "2h", "1/3", "2/3", 0.1794], ["Ga", "1a", 0, 0, 0], ["C", "2i", "2/3", "1/3", 0.2636], ["S", "1d", "1/3", "2/3", 0.5]], "relaxed_in": "r²SCAN", "starting_structure": "a calculated one from the Open Quantum Materials Database"}, "ground_state": {"method": "r²SCAN", "program": "our DFT code", "energy_above_hull_meV_per_atom": 21, "magnetic_order": "antiferromagnetic"}, "run_times": {"this_property": ["Our DFT code, r²SCAN single point with Bader charges (16 atoms, 768 k-points, spin-polarised): 18 s on 16 vCPUs (AMD EPYC)."]}}